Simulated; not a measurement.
{"formula": "Ti0.25Hf0.75Si", "space_group": "Pnma", "property": "random alloy", "of": {"alloy": "Ti1-xHfxSi", "x": 0.75}, "method": {"name": "r²SCAN on a special quasirandom cell of 64 atoms, at 0 K and without the entropy of mixing", "program": "The DFT code, and icet 4.0 for the arrangement", "known_error": "We have no test on such alloys, and in our tests on eight alloys of two metals, the mixing energy missed the measured or fitted one by 17 meV per atom on average, and by 48 in Cu–Au."}, "notes": ["Neither end member was found to have moments, and the cell was calculated without spin.", "The distances are means over each shared site's 7 nearest atoms.", "The formation energy is relative to hcp Hf, ω-Ti (lower in r²SCAN than its usual form) and diamond Si."], "values": {"mixing_energy_meV_per_atom": 15.6, "interaction_parameter_eV_per_shared_site": 0.167, "formation_energy_eV_per_atom": -0.826, "density_g_per_cm3": 8.79, "volume_Å3_per_atom": 16.43, "volume_above_vegards_law_percent": 0.5, "mean_nearest_neighbour_distances_Å": {"Ti–Si": 2.69, "Hf–Si": 2.73}}, "structure": {"cell": {"a": 6.798, "b": 3.736, "c": 5.177}, "sites": [[{"Ti": 0.25, "Hf": 0.75}, "4c", 0.1756, 0.25, 0.1263], ["Si", "4c", 0.0433, 0.25, 0.6405]], "relaxed_in": "r²SCAN", "starting_structure": "one between the relaxed TiSi and HfSi, both begun in the structure of TiSi, which is a calculated one from the Materials Project"}, "ground_state": {"method": "r²SCAN", "program": "dft", "energy_above_hull_meV_per_atom": 16}, "notes_on_the_results": {"notes": ["The mixing energy takes the end members on the cell's own k-points, and would be 15.5 meV per atom with them on their usual meshes. In our tests on small cells of metals, the k-points left errors of up to 4 meV per atom in the mixing energy.", "The structure is the supercell's average, in TiSi's symmetry, and the atoms lie up to 0.08 Å from its sites. A learned potential took the relaxation's first steps, and DFT finished it.", "The TiSi₂ on the hull lies 23 meV per atom below its usual form, which is in space group Fddd (COD 1532210).", "Another structure of this formula, one from OQMD in space group Pm, lies 2 meV per atom below the crystal, which counts as a tie, and has nearly the same volume."]}, "run_times": {"this_property": ["r²SCAN single point, 12 runs (8 atoms): from 8 s (240 k-points, spin-polarised, light settings) to 41 s (960 k-points) on 4 vCPUs, summing to 2.9 min.", "r²SCAN single point (64 atoms, 120 k-points): 5.4 min on 16 vCPUs (AMD EPYC).", "r²SCAN relaxation, 2 runs (8 atoms): 14 s (320 k-points, 6 steps) and 27 s (700 k-points, 4 steps) on 4 vCPUs (Intel Xeon 6975P-C).", "r²SCAN relaxation, 3 runs: from 7 s (8 atoms, 280 k-points, 6 steps) to 3.2 min (64 atoms, 48 k-points, 4 steps) on 16 vCPUs (AMD EPYC), summing to 3.5 min.", "r²SCAN single point with band energies, 6 runs (8 atoms): from 7 s (336 k-points, bands at 51 k-points) to 26 s (360 k-points, bands at 970 k-points) on 4 vCPUs, summing to 87 s.", "r²SCAN single point with band energies, 2 runs (8 atoms, 336 k-points): 8 s (bands at 290 k-points) and 14 s (bands at 880 k-points) on 16 vCPUs (AMD EPYC).", "The learned potential PET-MAD, first guess at the structure, which DFT may not use (8 atoms): 13 s on 4 vCPUs (AMD EPYC).", "The learned potential PET-MAD, relaxations of the shaken end members, with the choice of their supercell, 2 runs: 24 s (64 atoms) and 32 s (96 atoms) on 4 vCPUs (AMD EPYC).", "HSE06 single point with band energies, 2 runs (8 atoms, bands at 8 k-points): 67 s (128 k-points) and 1.8 min (120 k-points) on 16 vCPUs (AMD EPYC).", "icet and the learned potential PET-MAD, search for a special quasirandom structure, and its relaxation to start DFT from (64 atoms): 29 s on 4 vCPUs (AMD EPYC).", "Together these used 3.7 vCPU-hours.", "Its runs, timed or not, include those on its pure end members."]}}